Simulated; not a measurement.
{"formula": "TlGaP2S7", "space_group": "C2", "property": "effective masses", "method": {"name": "r²SCAN without spin–orbit coupling or phonons, as the bare bands' conductivity masses, averaged over each edge's carriers at 300 K", "program": "The DFT code and BoltzTraP2 26.3.1", "known_error": "In our tests against HSE06 with spin–orbit coupling, r²SCAN's mean masses were 8% off for the electrons of 12 semiconductors and 13% off for the holes of nine, which were mostly too light."}, "notes": ["A carrier's mass is the harmonic mean over directions.", "The distance to the next band is the least at one k-point, among the states within 0.1 eV of the edge.", "Spin–orbit coupling on its heavy atoms can change the masses markedly.", "Coordinates of k are in the reciprocal axes of the conventional cell.", "The remaining notes are on the crystal's structure and ground state.", "The gap in r²SCAN is typically 20 to 30% too narrow, by our tests."], "values": {"electron_mass_mₑ": 1.4, "electron_masses_by_direction_mₑ": {"at 21° from [10−1]": 0.97, "along b": 1.5, "at 4° from [101]": 2.2}, "electron_density_of_states_mass_mₑ": 1.3, "effective_density_of_conduction_states_at_300_K_per_cm3": 3.9e+19, "conduction_bottom_at": "Γ", "distance_to_the_next_conduction_band_eV": 0.7, "hole_mass_mₑ": 1.6, "hole_masses_by_direction_mₑ": {"along b": 0.96, "at 6° from the normal to the ab plane": 1.8, "at 6° from a": 3.0}, "hole_density_of_states_mass_mₑ": 2.5, "effective_density_of_valence_states_at_300_K_per_cm3": 9.8e+19, "valence_top_at": "near k = (0.33, 0, −0.5)", "distance_to_the_next_valence_band_eV": 0.17}, "structure": {"cell": {"a": 8.595, "b": 9.73, "c": 6.368, "beta": 96.75}, "sites": [["Tl", "2a", 0, 0, 0], ["Ga", "2b", 0, 0.5938, 0.5], ["P", "4c", 0.2023, 0.2521, 0.5777], ["S", "2b", 0, 0.1244, 0.5], ["S", "4c", 0.146, 0.4232, 0.7321], ["S", "4c", 0.166, 0.6265, 0.2182], ["S", "4c", 0.1837, 0.7721, 0.6793]], "relaxed_in": "r²SCAN", "starting_structure": "a calculated one from the Open Quantum Materials Database"}, "ground_state": {"method": "r²SCAN", "program": "dft", "energy_above_hull_meV_per_atom": 38, "magnetic_order": "none"}, "run_times": {"this_property": ["r²SCAN single point with band energies, 5 runs (11 atoms, 36 k-points): from 14 s (bands at 291 k-points) to 27 s (bands at 320 k-points) on 16 vCPUs (Intel Xeon), summing to 93 s.", "r²SCAN single point with band energies (11 atoms, 36 k-points, bands at 1 k-point): 11 s on 4 vCPUs (Intel Xeon).", "BoltzTraP2, band interpolation and Boltzmann transport (11 atoms, 4 bands, 582 irreducible k-points): 5 s on 4 vCPUs (AMD EPYC).", "Together these used 26 vCPU-minutes."]}}